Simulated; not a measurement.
{"formula": "Ca2W2N5", "space_group": "C2/m", "property": "dilute substitutional solute", "of": {"solute": "Si"}, "method": {"name": "r²SCAN supercell, relaxed in a fixed cell and corrected for its strain", "program": "dft", "known_error": "In pure non-magnetic metals, plain r²SCAN missed 22 measured heats of solution by 0.13 eV on average and up to 0.5, 32 changes of volume by 0.6 Å³ and up to 3.8, with transition metals' the worst, and 18 bindings with a vacancy by 0.07 eV and up to 0.2, and all three heats at saturation were 0.3 to 0.7 eV too high; no compound was checked."}, "notes": ["One atom of Si took the place of one of W or Ca or N in a supercell of 54 atoms that repeats every 9.5 Å, and the atoms were relaxed in the fixed cell. Each of five unlike sites was calculated.", "An element's sites are numbered in the order in which the structure lists them.", "The values leave out spin–orbit coupling."], "values": {"heat_of_solution_from_its_element_eV": null, "heat_of_solution_at_saturation_eV": null, "change_of_volume_Å3_per_solute_atom": null}, "structure": {"cell": {"a": 12.328, "b": 3.692, "c": 5.834, "beta": 99.97}, "sites": [["Ca", "4i", 0.4243, 0, 0.6902], ["W", "4i", 0.1456, 0, 0.8934], ["N", "2a", 0, 0, 0], ["N", "4i", 0.1132, 0, 0.5854], ["N", "4i", 0.3205, 0, 0.9852]], "relaxed_in": "r²SCAN", "starting_structure": "a calculated one from the Alexandria database"}, "ground_state": {"method": "r²SCAN", "program": "dft", "energy_above_hull_meV_per_atom": 66, "magnetic_order": "none"}, "notes_on_the_results": {"notes": ["With the Si on W, a check fails. Of the 19 atoms over 5.2 Å away, it moves 1 by more than the 0.5 Å that is allowed. The largest such move is Ca's 0.65 Å, so the supercell may be too small for it, or the crystal unstable. So the numbers below are only as calculated, and none counts as a value.", "Its heat of solution on W is −1.46 eV, counted from Si (space group Fd-3m), so dissolving it gives off heat. By these energies the host lies above a mixture of other phases, and so can't grow in equilibrium. The conditions that those would set stand in for its growth, and of them the one that needs the least of its gas is taken, with a chemical potential, counted from the element at 0 K, of −0.99 eV for W, in equilibrium with solid W₂N₃ from the Materials Project, solid Ca₃W₂N₆ (structure by analogy) and solid CaWN₂ from our own calculations. Those conditions are richer in its gas than 1 bar at 1000 K, so that limit isn't kept here. The heat would be 1.00 eV on Ca, 3.09 eV on N3, 3.13 eV on N2 and 3.25 eV on N1. At saturation the heat on W is 1.37 eV, with chemical potentials, counted from the elements at 0 K, of −2.83 eV for Si and −0.99 eV for W, in equilibrium with solid W₂N₃ from the Materials Project, solid Ca₃W₂N₆ (structure by analogy), solid CaWN₂ from our own calculations and solid WSi₂N₄ from our own calculations. That heat depends on how stable solid Ca₃W₂N₆, solid CaWN₂ and solid WSi₂N₄ really are, for which only a predicted structure was used. The higher the heat at saturation, the less dissolves. The host lies 66 meV per atom above its competing phases of other formulas, and is taken as level with them for the chemical potentials, which is a convention: setting them by the host and some of those phases could move a heat by many times that much.", "With the Si on W, relaxing moves the nearest atoms: 4 N by between 0.20 Å inwards and 0.38 Å outwards. The Si ends 0.50 Å off the site, and as nearest neighbours has 4 N at 1.67 to 1.83 Å. By the cell's stress and the host's bulk modulus, each atom of Si would shrink the crystal by 5.4 Å³, or 37% of a mean atom's volume. For the fixed cell's strain, 0.01 eV has been taken off its energy there. This state has no moments, and no run started with one on the solute.", "On N2 the Si would change the volume by +7.6 Å³, ends 0.54 Å off the site, and has 1 W at 2.24 Å. On N1 it would change the volume by +9.9 Å³, and has 2 W at 2.35 Å.", "With the Si on Ca, a check fails. Of the 18 atoms over 5.2 Å away, it moves 2 by more than the 0.5 Å that is allowed. The largest such move is Ca's 0.59 Å, so the supercell may be too small for it, or the crystal unstable. With the Si on N3, a check fails. Of the 19 atoms over 5.2 Å away, it moves 12 by more than the 0.5 Å that is allowed. The largest such move is Ca's 1.46 Å, so the supercell may be too small for it, or the crystal unstable. With the atom put back, the supercell doesn't return to the crystal's state, but stays 0.59 eV above it. That bears only on a much dearer site's figure.", "No site between the atoms was calculated. Each cell was relaxed again after the Si had been pushed 0.3 Å off its place, so that no symmetry could hold it. That lowered the cell's energy by 1.20 eV for the lone Si on N3, and the results above are for that form. That relaxation also gained 0.06 eV for the lone Si on Ca, but a later run or check failed there, so the results above leave that out. A lower form may still have been missed. Zero-point motion and the entropy of vibrations are left out."]}, "run_times": {"this_property": ["Choice of a supercell: 2 s on 16 vCPUs (AMD EPYC).", "r²SCAN single point, 18 runs: from 13 s (9 atoms, 1,080 k-points) to 8.1 min (54 atoms, 180 k-points, spin-polarised) on 16 vCPUs, summing to 43 min.", "r²SCAN relaxation in a fixed cell, 21 runs (54 atoms, 24 k-points): from 24 s (8 steps) to 12 min (spin-polarised, 16 steps) on 16 vCPUs, summing to 50 min.", "Together these used 25 vCPU-hours.", "Its runs, timed or not, include those on the perfect crystal, but not any shared ones behind its elements' energies and its competing phases."]}}